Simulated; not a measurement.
{"formula": "Pu2BrCl4", "space_group": "R-3m", "property": "magnetic ground state among collinear orders", "method": {"name": "r²SCAN+U (U = 1 eV on Pu)", "program": "dft", "known_error": "Our tests don't give its error for the magnetic order of a compound of Np or Pu, and it can choose the wrong order, or give one to a crystal that really has none."}, "notes": ["The moments are spins alone, and a site's is that within a sphere whose radius is about 0.4 of its atom's shortest bond.", "The values with spin–orbit coupling rest on a further run, with no atom moved and the spins started along c. All the others leave it out. A small change in an actinide's spin doesn't show that the coupling matters little.", "The polarisation is averaged over about 0.1 eV.", "In our tests, r²SCAN+U put plutonium's dihalides, Pu₂Cl₅ and Pu₂Br₅ 40 to 110 meV per atom below mixtures of the metal and the trihalide. That is doubtful, since a study of the phase diagram of Pu and PuCl₃ found no lower chloride (Los Alamos report LADC-5728).", "The moments on plutonium are the spins alone, without the orbital moment, which opposes the spin and is usually as large or larger. The real moments on plutonium, and their order, may be quite different, and in many such metals they vanish. With five 5f electrons plutonium's real moment is about 1 μB at most, and with six it is zero, so a larger spin here doesn't mean a larger real moment."], "caution": "Some of these results are doubtful; see the notes after them.", "structure": {"cell": {"a": 4.936, "c": 29.543}, "sites": [["Pu", "6c", 0, 0, 0.0985], ["Br", "3a", 0, 0, 0], ["Cl", "6c", 0, 0, 0.1984], ["Cl", "6c", 0, 0, 0.4127]], "relaxed_in": "r²SCAN+U (U = 1 eV on Pu)", "starting_structure": "a calculated one from the Alexandria database"}, "values": {"magnetic_order": "ferromagnetic", "kind_of_order_is_decided_in_this_method": false, "net_moment_μB_per_formula_unit": 11.0, "magnetisation_T": 0.62, "site_moments_μB": {"Pu": 5.2, "Br": -0.03}, "spin_polarisation_at_fermi_level_percent": 100, "whole_band_gap_of_the_insulating_spin_eV": 5.33, "with_spin_orbit": {"sizes_of_spin_moments_μB": {"Pu": 5.04}, "net_spin_moment_μB_per_formula_unit": 10.71}, "without_it_on_the_same_k_points": {"sizes_of_spin_moments_μB": {"Pu": 5.2}, "net_spin_moment_μB_per_formula_unit": 11.0}, "list_of_orders": [{"order": "parallel spins", "energy_meV_per_magnetic_atom": 0}, {"order": "spins opposed in none of the Pu–Pu pairs at 4.94 Å and all at 5.82 Å", "energy_meV_per_magnetic_atom": 2.3}, {"order": "spins opposed in 5/9 of the Pu–Pu pairs at 4.94 Å and none at 5.82 Å", "energy_meV_per_magnetic_atom": 7.1}, {"order": "spins opposed in 5/9 of the Pu–Pu pairs at 4.94 Å and half at 5.82 Å", "energy_meV_per_magnetic_atom": 8.5}]}, "ground_state": {"method": "r²SCAN+U", "program": "dft", "energy_above_hull_meV_per_atom": 51}, "notes_on_the_results": {"notes": ["By their coarse meshes of k-points, the list's energies can be several meV off.", "The magnetic order is undecided, since the lowest states are too close to rank with confidence. One of them has opposed spins and no net moment, and the values are for another. The pairs that Br bridges at over 140° are Pu–Br–Pu at 5.82 Å (180°).", "This is the lowest state found from 11 collinear starts. The list's distances and energies, per Pu, are from rougher runs with fewer k-points, on the structure relaxed from parallel spins. With the full k-points, and relaxed only where that promised a gain, the best other state lies 2.3 meV per Pu higher. The list leaves out further states, from +9.9 up.", "The electrons with a U may settle in several states, and this is the lowest that a search found in this cell.", "It is a half-metal, with its gap in the minority spin.", "The crystal comes out as a metal with its U, which suits insulators: a U favours moments, and an order of charges or orbitals that would open a gap can be missed."]}}